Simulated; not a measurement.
{"material": "amorphous Zr₆₁Al₃₉ oxynitride with 44% N", "family": "amorphous high-κ oxides", "design": {"base": "Zr", "second": "Al", "second_percent": 39, "third": null, "third_percent": 0, "fourth": null, "fourth_percent": 0, "nitrogen": 44}, "nominal_atomic_percent": {"Al": 15.73, "N": 26.25, "O": 33.41, "Zr": 24.6}, "method": "The learned potential PET-MAD-S 1.6 cooled 6 melts of about 99 atoms (starting temperature 3500 to 4200 K) at 77 to 260 K/ps, with its pressure corrected to DFT's, to 45% of their starting temperature, and then to 300 K in a few ps. r²SCAN+rVV10 then relaxed each glass's atoms and volume at 0 K. Springs kept the hot anions from pairing. So fast a quench leaves more disorder than a real glass has, and the composition may really crystallise or unmix. VASP then calculated the cells in r²SCAN+rVV10 at one k-point, without spin. A cell counts as relaxed if no force is over 0.15 eV/Å. A learned potential proposes how the ions follow a strain or a field, and directions in which it slides are pinned. That can leave one cell's modulus a fifth too high. The moduli are Voigt's averages, an upper bound. Neighbours are counted within 1.32 times the cation's usual distance to its three nearest anions, and their means are over the cations. The mean bond length averages each kind of bond's median. The formation energy is from the elements' crystals and molecules, whose runs had their own cutoff and k-meshes, with no correction. The electrons' responses are plain r²SCAN's. The spectrum is of independent electrons on a finer mesh, with the empty bands raised by HSE06's shift. Tauc's line is fitted where α is 30,000 to 200,000 per cm, and no gap is given where it ends well below the cells' lowest transitions. The index is at 633 nm, from ε∞ in a finite field, with that spectrum's dispersion.", "check_against_measurements": {"summary": "Against measurements on dense films and bulk glasses of oxides and oxynitrides, this method's mean error, and its root-mean-square error in a change, were: density 1% low and 5% (45 cases); Young's modulus 18% low and 21% (29 cases); index 1% high and 3% (34 cases); dielectric constant κ 3% low and 37% (76 cases); Tauc gap 13% low and 23% (31 cases, and 1 with no value). Over amorphous materials of all sorts, they were 1% high and 2% for 50 bond lengths, and 1% high and 13% for 53 coordination numbers. No formation energy or thermal conductivity was compared.", "properties": {"density": {"bar": "met", "least_change_taken_as_resolved": "12%"}, "Young's modulus": {"bar": "missed, with an error in a change of 21% (23% among films), against a bar of 11% and 64% for predicting no change", "least_change_taken_as_resolved": "26%"}, "refractive index": {"bar": "missed, with an error in a change of 4.1% among films, against a bar of 3.5% and 19% for predicting no change", "least_change_taken_as_resolved": "7%"}, "dielectric constant κ": {"bar": "missed, with an error in a change of 37% (45% among films), against a bar of 15% and 90% for predicting no change", "least_change_taken_as_resolved": "57%"}, "Tauc gap": {"bar": "missed, with an error in a change of 23%, against a bar of 9% and 39% for predicting no change", "least_change_taken_as_resolved": "26%"}, "mean bond length": {"bar": "missed, with an error in a change of 2.7% among films, against a bar of 2% and 22% for predicting no change", "least_change_taken_as_resolved": "4%"}, "mean coordination number": {"bar": "missed, with an error in a change of 13% (15% among films), against a bar of 10% and 69% for predicting no change", "least_change_taken_as_resolved": "17%"}}}, "known_limit": "In the comparison with measurements, five of nine films with much La or Zr had a calculated κ of 1.6 to 1.8 times the measured one, though two of LaLuO₃ had a third too little. So a rise in κ that comes from adding either may not be real.", "density_g_per_cm3": {"mean": 4.769, "standard_error": 0.043, "cells": 6}, "youngs_modulus_gpa": {"mean": 145.733, "standard_error": 8.709, "cells": 6}, "refractive_index": {"mean": 2.336, "standard_error": 0.007, "cells": 4}, "static_dielectric_constant": {"mean": 20.543, "standard_error": 0.544, "cells": 4}, "tauc_gap_ev": {"mean": 3.485, "standard_error": 0.034, "cells": 4}, "mean_coordination": {"mean": 5.254, "standard_error": 0.077, "cells": 6}, "mean_bond_length_angstrom": {"mean": 2.054, "standard_error": 0.007, "cells": 6}, "formation_energy_ev_per_atom": {"mean": -2.568, "standard_error": 0.007, "cells": 6}, "reuss_lower_bound_on_youngs_modulus_gpa": 125.458, "neighbours": {"Al": {"N": {"number": 2.011, "median_distance_angstrom": 1.878}, "O": {"number": 2.319, "median_distance_angstrom": 1.81}}, "N": {"Al": {"number": 1.212, "median_distance_angstrom": 1.878}, "Zr": {"number": 2.679, "median_distance_angstrom": 2.159}}, "O": {"Al": {"number": 1.095, "median_distance_angstrom": 1.81}, "Zr": {"number": 2.191, "median_distance_angstrom": 2.152}}, "Zr": {"N": {"number": 2.863, "median_distance_angstrom": 2.159}, "O": {"number": 2.986, "median_distance_angstrom": 2.152}}}, "spectrum": {"note": "Near and below the gap it includes the defect states that so fast a quench leaves.", "photon_energy_ev": [2.5, 3.0, 3.5, 4.0, 4.5, 5.0, 5.5, 6.0, 6.5], "epsilon_2": [0.0, 0.039, 0.037, 0.568, 1.828, 3.159, 4.432, 5.024, 5.557]}, "notes_on_the_results": {"remarks": ["1 of the 6 melts showed Bragg peaks at first, and ended amorphous only when cooled again, faster.", "HSE06's highest filled and lowest empty levels at Γ, which may be a defect's, lie 3.76, 3.39, 2.91, 3.59 eV apart in the cells. It puts the six levels on each side of the gap 0.86 eV further apart, on average, than r²SCAN does.", "Tauc's line is fitted to the cells' mean r²SCAN spectrum of independent electrons, raised by that much, where α is 30,000 to 200,000 cm⁻¹. α first reaches 10,000 cm⁻¹ at 3.70 eV and 100,000 cm⁻¹ at 4.35 eV.", "The cells' own indices are 2.321, 2.332, 2.335, 2.355, and those cells' mean density is 4.782 g/cm³."]}, "run_times": ["melt and quench on the learned potential PET-MAD-S 1.6 (with VASP's single points, to correct its pressure), 6 runs (97 to 102 atoms): 5,882 to 9,170 s each on 4 vCPUs (AMD EPYC, Intel Xeon).", "r²SCAN+rVV10 relaxation in VASP, 6 runs (97 to 102 atoms): 242 to 686 s each on 16 vCPUs (AMD EPYC, Intel Xeon).", "r²SCAN response to a field in VASP, 4 runs (97 to 102 atoms): 1,228 to 1,856 s each on 16 vCPUs (AMD EPYC, Intel Xeon).", "r²SCAN+rVV10 force constants in VASP, 4 runs (97 to 102 atoms): 345 to 913 s each on 16 vCPUs (AMD EPYC, Intel Xeon).", "r²SCAN+rVV10 elastic constants in VASP, 6 runs (97 to 102 atoms): 737 to 1,039 s each on 16 vCPUs (AMD EPYC, Intel Xeon).", "HSE06 levels in VASP, 4 runs (97 to 102 atoms): 193 to 262 s each on 16 vCPUs (AMD EPYC, Intel Xeon).", "r²SCAN optical spectrum in VASP, 4 runs (97 to 102 atoms): 471 to 1,146 s each on 16 vCPUs (AMD EPYC, Intel Xeon)."]}